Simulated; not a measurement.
{"material": "LaSn2", "space_group": "Cmmm (65)", "method": "Plane-wave PAW DFT in our DFT code, on a perfect, fully ordered crystal, which may really be disordered, or stable only at another pressure or temperature. The main method, r²SCAN, relaxed it at 0 K within its space group, and searched its primitive cell for a lower electronic or magnetic state. Its Fermi surface is in r²SCAN, PBEsol, LAK (the meta-GGA of Lebeda, Aschebrock and Kümmel), HSE06 and r²SCAN with spin–orbit coupling, all from that structure and any moments, with no further search. Spin–orbit coupling is left out unless it's named. The interpolated bands were cut into sheets at a row of energies, for a thermal mean at 295 K, and Chambers's formula was summed over the electrons' semiclassical orbits on them, without magnetic breakdown. Except in any section on phonons, the scattering isn't calculated. Every state is assumed to have either the same mean free path λ or the same relaxation time, whose size then cancels from the weak-field Hall coefficient. In r²SCAN, PBEsol, LAK, HSE06 and r²SCAN with spin–orbit coupling the sheets are the program's coarser ones, since the run with the usual ones failed. The Hall tensors for assumed scattering in r²SCAN, PBEsol, LAK, HSE06 and r²SCAN with spin–orbit coupling, at 295 K, and any bands' parts of them, come instead from further runs, in which our own code summed the weak-field limit of Chambers's formula over the sheets' triangles, with no orbits. Those sheets were cut at the usual accuracy, though in r²SCAN, PBEsol, LAK, HSE06 and r²SCAN with spin–orbit coupling without the program's optional refinement.", "definitions": "The Hall tensor R is that of E = (R B) × J, and is negative for electrons. Its mean is a third of its trace. The Hall density is 1/|eR|, from that mean, and counts the carriers only for a single round pocket. ρλ is the resistivity times an equal path, and its mean is that of the mean conductivity. The Hall mobility is the size of the mean R over the mean resistivity, so in an anisotropic metal it mixes directions. It's left out where the anisotropy is extreme, or puts it above the mobility for every choice of axes. The ballistic conductance is per area of the named plane. x lies along a, y in the plane of a and b, and z at right angles to both.", "tests": "Our tests, as shares of a Hall tensor's largest component (or of 0.5e-10 m³/C, if that is more), for assumed scattering: in the main method, finer meshes and sheets moved about 4,000 metals' tensors at 0 K by a median 0.3%, about one in 100 by over 10%, and the worst by 56%. Our own sum over the triangles stands in for the orbits where the usual sheets failed, where ρλ differs over tenfold between directions, or where the tensors at 0 and 295 K lie very far apart. In PBEsol, VASP with BoltzTraP2 repeated 131 cells of up to 8 atoms within a median 2.5% for equal paths and 5% for equal times, though a tenth were over about 20% off, and the worst 73%. The finer settings moved the mean transverse magnetoresistance at 100 T nm by a median 0.3% of itself and up to 20%, where it's over 0.001%. HSE06's k-mesh is twice as coarse as the others', and neither it nor the phonons' meshes were tested.", "lab_check": "Our Hall coefficients missed their lab check, which was fixed beforehand for equal paths. In 15 nonmagnetic compounds at room temperature, two of them silicides and none an aluminide, the main method's differed from the measured ones by a median 59%, with one sign wrong, and 5 of 14 elements' signs were wrong too. For equal times the compounds' differed by 57%, with no sign wrong. With the phonons' own scattering they differed by 39%, with no sign wrong, in the 14 that gave a value. Most of the measurements are of films or were read off figures, and three doubtful ones were left out. Other studies of three of our worst misses, which we looked for only afterwards, differ from those used by up to tenfold and lie nearer to ours, so these figures may overstate our errors up to twofold.", "series": ["The La–Sn system: Hall coefficients"], "doubts": ["Some of these results are doubtful; see the notes after them."], "with_the_phonons'_scattering": "Its phonons weren't calculated, so its stability is unchecked too.", "Hall_coefficient_at_295_K_for_assumed_scattering_1e-10_m3_C": {"r²SCAN": {"equal_mean_free_paths": {"field along a": 8.14, "field along b": -4.22, "field along c": 1.95, "mean": 1.96}, "equal_relaxation_times": {"field along a": 6.81, "field along b": -4.44, "field along c": 2.49, "mean": 1.62}}, "PBEsol": {"equal_mean_free_paths": {"field along a": 7.61, "field along b": -3.22, "field along c": 1.64, "mean": 2.01}, "equal_relaxation_times": {"field along a": 7.39, "field along b": -3.9, "field along c": 2.14, "mean": 1.88}}, "LAK": {"equal_mean_free_paths": {"field along a": 8.29, "field along b": -4.16, "field along c": 3.19, "mean": 2.44}, "equal_relaxation_times": {"field along a": 6.14, "field along b": -4.43, "field along c": 2.82, "mean": 1.51}}, "HSE06": {"equal_mean_free_paths": {"field along a": 8.45, "field along b": -5.19, "field along c": 3.5, "mean": 2.25}, "equal_relaxation_times": {"field along a": 5.88, "field along b": -4.8, "field along c": 2.51, "mean": 1.2}}, "r²SCAN with spin–orbit coupling": {"equal_mean_free_paths": {"field along a": 9.81, "field along b": -4.2, "field along c": 4.32, "mean": 3.31}, "equal_relaxation_times": {"field along a": 5.83, "field along b": -4.37, "field along c": 3.1, "mean": 1.52}}}, "its_mean_for_equal_paths": {"sign": "All 5 methods with a value have it positive, though they share that assumption.", "range_across_methods_1e-10_m3_C": 1.35, "as_percent_of_their_mean_size": 56.0}, "from_that_mean": {"r²SCAN": {"sign": "as of holes", "Hall_density_1e22_per_cm3": 3.19, "Hall_density_per_atom": 0.948, "Hall_mobility_for_each_nm_of_path_cm2_V_s": 0.998}, "PBEsol": {"sign": "as of holes", "Hall_density_1e22_per_cm3": 3.1, "Hall_density_per_atom": 0.923, "Hall_mobility_for_each_nm_of_path_cm2_V_s": 1.07}, "LAK": {"sign": "as of holes", "Hall_density_1e22_per_cm3": 2.56, "Hall_density_per_atom": 0.76, "Hall_mobility_for_each_nm_of_path_cm2_V_s": 1.23}, "HSE06": {"sign": "as of holes", "Hall_density_1e22_per_cm3": 2.77, "Hall_density_per_atom": 0.823, "Hall_mobility_for_each_nm_of_path_cm2_V_s": 1.12}, "r²SCAN with spin–orbit coupling": {"sign": "as of holes", "Hall_density_1e22_per_cm3": 1.89, "Hall_density_per_atom": 0.561, "Hall_mobility_for_each_nm_of_path_cm2_V_s": 1.59}}, "by_band_in_r²SCAN_for_equal_paths": {"about": "The bands near the Fermi level, upwards in energy, but for those with next to no part. Two that a screw axis sticks together on a face of the zone count as one.", "bands": [{"percent_of_the_conductivity": 3.7, "part_of_the_mean_Hall_coefficient_1e-10_m3_C": 0.907}, {"percent_of_the_conductivity": 66.7, "part_of_the_mean_Hall_coefficient_1e-10_m3_C": 3.35}, {"percent_of_the_conductivity": 29.6, "part_of_the_mean_Hall_coefficient_1e-10_m3_C": -2.3}]}, "magnetoresistance": {"about": "The rise of the resistivity in a field, in % and to no finer than 0.001, for equal paths. It depends only on the field times the path. A mean is over fields and currents along x, y and z. These values have no lab check.", "transverse_mean": {"r²SCAN": {"100 T nm": 2.8, "1000 T nm": 54.0}, "PBEsol": {"100 T nm": 2.8, "1000 T nm": 56.0}, "LAK": {"100 T nm": 2.7, "1000 T nm": 52.0}, "HSE06": {"100 T nm": 2.6, "1000 T nm": 50.0}, "r²SCAN with spin–orbit coupling": {"100 T nm": 2.3, "1000 T nm": 49.0}}, "longitudinal_mean": {"r²SCAN": {"100 T nm": 1.3, "1000 T nm": 17.0}, "PBEsol": {"100 T nm": 1.3, "1000 T nm": 18.0}, "LAK": {"100 T nm": 1.3, "1000 T nm": 16.0}, "HSE06": {"100 T nm": 1.1, "1000 T nm": 15.0}, "r²SCAN with spin–orbit coupling": {"100 T nm": 1.0, "1000 T nm": 16.0}}, "in_r²SCAN_at_100_T_nm": {"field along x": {"current along x": 1.1, "current along y": 3.7, "current along z": 2.5}, "field along y": {"current along x": 2.2, "current along y": 1.4, "current along z": 2.7}, "field along z": {"current along x": 2.2, "current along y": 3.4, "current along z": 1.4}}}, "Fermi_surface": {"r²SCAN": {"rho_lambda_1e-16_ohm_m2": {"along a": 15.0, "along b": 28.5, "along c": 19.5, "mean": 19.6}, "mean_speed_1e5_m_s": 6.84, "ballistic_conductance_1e15_S_m2": {"(001)": 0.387, "(100)": 0.457, "(010)": 0.294, "(110)": 0.448, "(101)": 0.414, "(011)": 0.384, "(111)": 0.41}}, "PBEsol": {"rho_lambda_1e-16_ohm_m2": {"along a": 14.5, "along b": 28.6, "along c": 18.2, "mean": 18.8}, "mean_speed_1e5_m_s": 6.37, "ballistic_conductance_1e15_S_m2": {"(001)": 0.41, "(100)": 0.476, "(010)": 0.297, "(110)": 0.466, "(101)": 0.436, "(011)": 0.405, "(111)": 0.431}}, "LAK": {"rho_lambda_1e-16_ohm_m2": {"along a": 15.3, "along b": 28.3, "along c": 19.8, "mean": 19.9}, "mean_speed_1e5_m_s": 7.02, "ballistic_conductance_1e15_S_m2": {"(001)": 0.382, "(100)": 0.45, "(010)": 0.293, "(110)": 0.441, "(101)": 0.406, "(011)": 0.379, "(111)": 0.402}}, "HSE06": {"rho_lambda_1e-16_ohm_m2": {"along a": 15.8, "along b": 28.4, "along c": 20.0, "mean": 20.2}, "mean_speed_1e5_m_s": 8.11, "ballistic_conductance_1e15_S_m2": {"(001)": 0.378, "(100)": 0.441, "(010)": 0.293, "(110)": 0.432, "(101)": 0.4, "(011)": 0.375, "(111)": 0.396}}, "r²SCAN with spin–orbit coupling": {"rho_lambda_1e-16_ohm_m2": {"along a": 15.6, "along b": 31.9, "along c": 20.4, "mean": 20.8}, "mean_speed_1e5_m_s": 6.45, "ballistic_conductance_1e15_S_m2": {"(001)": 0.366, "(100)": 0.437, "(010)": 0.267, "(110)": 0.428, "(101)": 0.395, "(011)": 0.363, "(111)": 0.391}}}, "at_0_K": {"Hall_coefficient_1e-10_m3_C": {"r²SCAN": {"equal_mean_free_paths": {"field along a": 7.96, "field along b": -4.31, "field along c": 1.49, "mean": 1.72}, "equal_relaxation_times": {"field along a": 7.0, "field along b": -4.45, "field along c": 2.62, "mean": 1.72}}}, "largest_change_of_a_component_with_finer_meshes_and_sheets_in_r²SCAN": {"equal_mean_free_paths": {"1e-10_m3_C": 0.01, "percent_of_the_largest_component": 0.1}, "equal_relaxation_times": {"1e-10_m3_C": 0.028, "percent_of_the_largest_component": 0.4}}}, "copper_calculated_likewise": {"Hall_coefficient_at_295_K_1e-10_m3_C": {"with_the_phonons'_scattering": {"r²SCAN": -0.399, "PBEsol": -0.389, "RPBE": -0.477}, "equal_mean_free_paths": {"r²SCAN": -0.357, "PBEsol": -0.358, "LAK": -0.35, "HSE06": -0.375}, "equal_relaxation_times": {"r²SCAN": -0.452, "PBEsol": -0.453, "LAK": -0.444, "HSE06": -0.472}}, "transverse_magnetoresistance_at_100_T_nm_percent": {"r²SCAN": 0.027, "PBEsol": 0.027, "LAK": 0.027, "HSE06": 0.028}}, "structure_in_r²SCAN": {"conventional_cell": {"lengths_A": [4.5156, 16.9496, 4.6608], "angles_deg": [90.0, 90.0, 90.0]}, "primitive_vectors_A": [[2.2578, -8.4748, 0.0], [2.2578, 8.4748, 0.0], [0.0, 0.0, 4.6608]], "fractional_sites": [["La", 0.6428, 0.3572, 0.0], ["La", 0.3572, 0.6428, 0.0], ["Sn", 0.0, 0.0, 0.0], ["Sn", 0.5, 0.5, 0.5], ["Sn", 0.8078, 0.1922, 0.5], ["Sn", 0.1922, 0.8078, 0.5]]}, "notes_on_the_results": {"doubts": ["In HSE06 the program warned of a possible lower state, with a gap or unpaired spins, though true metals can get that warning too. None was searched for."]}, "run_times": ["r²SCAN relaxation of the crystal, with a search for lower electronic states, in our DFT code (6 atoms): 232 s on 32 vCPUs (Intel Xeon).", "r²SCAN Fermi sheets at 295 K, with their orbits in a magnetic field, in our DFT code, in which at least one calculation stopped for want of memory: 145 s on 16 vCPUs (Intel Xeon).", "r²SCAN Fermi sheets at 295 K, with their orbits in a magnetic field, in our DFT code (6 atoms): 54 s on 16 vCPUs (AMD EPYC).", "r²SCAN Fermi sheets at 0 K, with their orbits in a magnetic field, in our DFT code, 2 runs (6 atoms): 88 to 183 s each on 16 vCPUs (Intel Xeon).", "PBEsol Fermi sheets at 295 K, with their orbits in a magnetic field, in our DFT code, in which at least one calculation stopped for want of memory: 168 s on 16 vCPUs (Intel Xeon).", "PBEsol Fermi sheets at 295 K, with their orbits in a magnetic field, in our DFT code (6 atoms): 42 s on 16 vCPUs (Intel Xeon).", "LAK Fermi sheets at 295 K, with their orbits in a magnetic field, in our DFT code, in which at least one calculation stopped for want of memory: 186 s on 16 vCPUs (Intel Xeon).", "LAK Fermi sheets at 295 K, with their orbits in a magnetic field, in our DFT code (6 atoms): 40 s on 16 vCPUs (AMD EPYC).", "HSE06 Fermi sheets at 295 K, with their orbits in a magnetic field, in our DFT code, in which at least one calculation stopped for want of memory: 277 s on 16 vCPUs (Intel Xeon).", "HSE06 Fermi sheets at 295 K, with their orbits in a magnetic field, in our DFT code (6 atoms): 192 s on 16 vCPUs (Intel Xeon).", "r²SCAN with spin–orbit coupling Fermi sheets at 295 K, with their orbits in a magnetic field, in our DFT code, in which at least one calculation stopped for want of memory: 210 s on 16 vCPUs (Intel Xeon).", "r²SCAN with spin–orbit coupling Fermi sheets at 295 K, with their orbits in a magnetic field, in our DFT code (6 atoms): 137 s on 16 vCPUs (Intel Xeon).", "r²SCAN Fermi sheets at 295 K, for the sum over their triangles, in our DFT code (6 atoms): 32 s on 16 vCPUs (AMD EPYC).", "PBEsol Fermi sheets at 295 K, for the sum over their triangles, in our DFT code (6 atoms): 119 s on 16 vCPUs (Intel Xeon).", "LAK Fermi sheets at 295 K, for the sum over their triangles, in our DFT code (6 atoms): 102 s on 16 vCPUs (Intel Xeon).", "HSE06 Fermi sheets at 295 K, for the sum over their triangles, in our DFT code (6 atoms): 90 s on 16 vCPUs (AMD EPYC).", "r²SCAN with spin–orbit coupling Fermi sheets at 295 K, for the sum over their triangles, in our DFT code (6 atoms): 159 s on 16 vCPUs (Intel Xeon)."]}